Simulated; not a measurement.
{"formula": "Ba2FeO3Br", "space_group": "P4/nmm", "property": "orbital make-up of the electronic states", "method": {"name": "r²SCAN+U+rVV10 (U = 2.5 eV on Fe), with Löwdin's projections of the states", "program": "our DFT code", "known_error": "In our tests on eleven compounds of Cr to Ni, VASP's U, which acts on other orbitals than our DFT code's, gave the d states 1 to 9 points more of the valence edge, in one made the lowest empty state another band's, and moved the d states' centre up by up to 0.4 eV and the anion's p down by up to 0.6 in the five where those were compared, while another choice of orbitals often changes a share by 10 to 60% of itself."}, "notes": ["Our DFT code projects the states on free atoms' orbitals, made orthogonal by Löwdin's method, and our own script averages over energy, so counts and shares are approximate.", "A shell's centre is the mean energy of the middle 80% of its filled states, over all its element's atoms, and its marks are the means around their 10% and 90% points. Its count includes its share of the bonds, so a formally empty shell has one too.", "What a shell has below the lowest energy that is counted, as in the 2s bands of N, O and F, is left out, so its count can be short.", "Energies are from the valence-band top, and states are counted down to −12 eV, or −17 for Ba 5p. A shell may have gaps between its marks, so its centre is a mean and needn't be a level. Weight in a distant band can pull a mark far out, and the centre too.", "The U lowers the filled states of the shell that it acts on and raises the empty ones, so these figures depend on its size.", "The shares of the highest filled and the lowest empty state are means over any states that are degenerate with them. Those within 0.3 eV can differ, since a flatter band nearby can outweigh that state.", "The rest of the states lies in shells that aren't named, such as most elements' outer s, or in no orbital, as between the atoms. Most metals' empty p shells aren't projected on, so their neighbours' counts and shares take in part of that weight.", "The empty d shell of Ba is projected on for the shares, and not for the counts.", "The d shell of Ba is wide enough to take in part of the neighbours' states, so its weight in the filled states can be too high.", "These states are calculated without spin–orbit coupling, which would split Ba 5p and Br 4p.", "The remaining notes are on the crystal's structure and ground state.", "In our tests on oxides, the gap in r²SCAN with a U missed measured ones by 0.5 eV on average, and was about as often too wide as too narrow.", "r²SCAN+U+rVV10 can choose the wrong magnetic order, or give one to a crystal that really has none."], "values": {"filled_shells": {"Ba 5p": {"electrons_per_atom": 5.9, "centre_eV": -10.75, "lower_mark_eV": -11.1, "upper_mark_eV": -9.7}, "Fe 3d": {"electrons_per_atom": 5.8, "centre_eV": -5.17, "lower_mark_eV": -6.0, "upper_mark_eV": -1.3}, "O 2p": {"electrons_per_atom": 5.3, "centre_eV": -1.73, "lower_mark_eV": -4.3, "upper_mark_eV": -0.5}, "Br 4p": {"electrons_per_atom": 5.7, "centre_eV": -1.8, "lower_mark_eV": -2.8, "upper_mark_eV": -1.0}}, "shares_within_0.3_eV_of_the_valence_band_top_percent": {"O 2p": 80, "Fe 3d": 12, "Br 4p": 3, "Ba 5d": 2, "the rest": 4}, "shares_within_0.3_eV_of_the_conduction_band_bottom_percent": {"Fe 3d": 84, "O 2p": 11, "Ba 5d": 3, "the rest": 2}, "shares_of_the_highest_filled_state_percent": {"O 2p": 80, "Fe 3d": 15, "Br 4p": 2, "the rest": 2}, "shares_of_the_lowest_empty_state_percent": {"Fe 3d": 78, "O 2p": 11, "Ba 5d": 10, "the rest": 1}}, "structure": {"origin_choice": 2, "cell": {"a": 4.062, "c": 15.767}, "sites": [["Ba", "2c", 0.25, 0.25, 0.0921], ["Ba", "2c", 0.25, 0.25, 0.3309], ["Fe", "2c", 0.25, 0.25, 0.8026], ["O", "2c", 0.25, 0.25, 0.9222], ["O", "4f", 0.75, 0.25, 0.2178], ["Br", "2c", 0.25, 0.25, 0.5768]], "relaxed_in": "r²SCAN+U+rVV10 (U = 2.5 eV on Fe)", "starting_structure": "a calculated one from the Materials Project"}, "ground_state": {"method": "r²SCAN+U+rVV10", "program": "our DFT code", "energy_above_hull_meV_per_atom": 0, "magnetic_order": "antiferromagnetic"}, "notes_on_the_results": {"notes": ["The highest energy at which Ba 5p holds most of the states is −10.31 eV, and the next band begins 4.05 eV above that."]}, "run_times": {"this_property": ["Our DFT code, r²SCAN+U+rVV10 single point with density of states, 2 runs (28 atoms, 75 k-points, 400-point k-mesh for the density of states, spin-polarised): 59 s to 1.7 min each on 16 vCPUs.", "Of these, the runs added for the analysis of the shells (methods run: r²SCAN+U+rVV10) used 27 vCPU-minutes.", "Of these, the runs added for the analysis of the band edges (methods run: r²SCAN+U+rVV10) used 16 vCPU-minutes.", "A calculation may also rest on runs that weren't added for it."]}}